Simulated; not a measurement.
{"material": "amorphous Ge₇Se₉₃", "family": "selector and phase-change alloys", "design": {"base": "Se", "second": "Ge", "second_percent": 7, "third": null, "third_percent": 0, "fourth": null, "fourth_percent": 0}, "nominal_atomic_percent": {"Ge": 7.0, "Se": 93.0}, "method": "A learned potential (a NEP) cooled 6 melts of about 100 atoms (starting temperature 1200 K) at 0.7 K/ps, under 0.3 GPa, and another, PET-MAD, annealed them. r²SCAN+rVV10 then relaxed each glass's atoms and volume at 0 K. The melts were cooled under a load, which was chosen to bring six trial glasses near their measured densities. So fast a quench leaves more disorder than a real glass has, and the composition may really crystallise or unmix. VASP then calculated the cells in r²SCAN+rVV10 at one k-point, without spin. A cell counts as relaxed if no force is over 0.15 eV/Å. A learned potential proposes how the ions follow a strain or a field, and directions in which it slides are pinned. That can leave one cell's modulus a fifth too high. The moduli are Voigt's averages, an upper bound. Neighbours are counted within 0.4 Å of the sum of their covalent radii but not across four-membered rings, and their means are over the atoms. The mean bond length averages each kind of bond's median. The formation energy is from the elements' crystals and molecules, whose runs had their own cutoff and k-meshes, with no correction. The electrons' responses are plain r²SCAN's. The spectrum is of independent electrons on a finer mesh, with the empty bands raised by HSE06's shift. Tauc's line is fitted where α is 100,000 to 400,000 per cm. The index is at 1550 nm, from that spectrum alone. The index leaves out the defects' absorption, below the Tauc gap or under 0.25 eV in r²SCAN. A nearly gapless cell's index can be a fifth from the others'.", "check_against_measurements": {"summary": "Against measurements on chalcogenide films and glasses, this method's mean error, and its root-mean-square error in a change, were: density 3% low and 4% (32 cases, and 1 with no value); Young's modulus 14% low and 20% (32 cases); index 7% high and 11% (18 cases); dielectric constant κ 4% high and 24% (8 cases, and 2 with no value); Tauc gap 22% low and 29% (27 cases). Over amorphous materials of all sorts, they were 1% high and 2% for 50 bond lengths, and 1% high and 13% for 53 coordination numbers. Between like materials the Tauc gap did no better than predicting no change. There were too few cases to judge dielectric constant κ. No formation energy or thermal conductivity was compared.", "properties": {"density": {"bar": "met", "least_change_taken_as_resolved": "10%"}, "Young's modulus": {"bar": "missed, with an error in a change of 20%, against a bar of 13% and 44% for predicting no change", "least_change_taken_as_resolved": "22%"}, "refractive index": {"bar": "missed, with an error in a change of 11%, against a bar of 3.5% and 22% for predicting no change", "least_change_taken_as_resolved": "13%"}, "mean bond length": {"bar": "missed, with an error in a change of 2.7% among films, against a bar of 2% and 22% for predicting no change", "least_change_taken_as_resolved": "4%"}, "mean coordination number": {"bar": "missed, with an error in a change of 13% (15% among films), against a bar of 10% and 69% for predicting no change", "least_change_taken_as_resolved": "17%"}}, "failed": {"Tauc gap, between like materials": "an error in a change of 29%, against a bar of 9% and 24% for predicting no change"}}, "remarks": ["Tauc's line is fitted to the cells' mean r²SCAN spectrum of independent electrons, raised by that much, where α is 100,000 to 400,000 cm⁻¹."], "density_g_per_cm3": {"mean": 4.181, "standard_error": 0.018, "cells": 6}, "youngs_modulus_gpa": {"mean": 11.911, "standard_error": 0.315, "cells": 6}, "refractive_index": {"mean": 2.561, "standard_error": 0.01, "cells": 4}, "static_dielectric_constant": {"mean": 7.906, "standard_error": 0.129, "cells": 4}, "tauc_gap_ev": {"mean": 1.629, "standard_error": 0.048, "cells": 4}, "mean_coordination": {"mean": 2.14, "standard_error": 0.0, "cells": 6}, "mean_bond_length_angstrom": {"mean": 2.364, "standard_error": 0.0, "cells": 6}, "formation_energy_ev_per_atom": {"mean": 0.029, "standard_error": 0.002, "cells": 6}, "reuss_lower_bound_on_youngs_modulus_gpa": 10.303, "neighbours": {"Ge": {"Se": {"number": 4.0, "median_distance_angstrom": 2.384}}, "Se": {"Ge": {"number": 0.301, "median_distance_angstrom": 2.384}, "Se": {"number": 1.699, "median_distance_angstrom": 2.357}}}, "spectrum": {"note": "Near and below the gap it includes the defect states that so fast a quench leaves.", "photon_energy_ev": [0.6, 1.1, 1.6, 2.1, 2.6, 3.1, 3.6, 4.1, 4.6], "epsilon_2": [0.0, 0.0, 0.0, 1.107, 4.017, 6.359, 7.711, 7.807, 6.72]}, "notes_on_the_results": {"remarks": ["HSE06's highest filled and lowest empty levels at Γ, which may be a defect's, lie 1.99, 1.88, 2.03, 2.03 eV apart in the cells. It puts the six levels on each side of the gap 0.64 eV further apart, on average, than r²SCAN does.", "The cells' own indices are 2.556, 2.575, 2.534, 2.577, and those cells' mean density is 4.158 g/cm³."]}, "run_times": ["melt and quench on a learned NEP in LAMMPS, and an anneal on PET-MAD-S 1.6, 6 runs (100 atoms): 936 to 1,429 s each on 4 vCPUs (AMD EPYC).", "r²SCAN+rVV10 relaxation in VASP, 6 runs (100 atoms): 506 to 984 s each on 16 vCPUs (AMD EPYC, Intel Xeon).", "r²SCAN response to a field in VASP, 4 runs (100 atoms): 1,114 to 1,847 s each on 16 vCPUs (AMD EPYC, Intel Xeon).", "r²SCAN+rVV10 force constants in VASP, 4 runs (100 atoms): 603 to 764 s each on 16 vCPUs (AMD EPYC).", "r²SCAN+rVV10 elastic constants in VASP, 6 runs (100 atoms): 727 to 1,320 s each on 16 vCPUs (AMD EPYC, Intel Xeon).", "HSE06 levels in VASP, 4 runs (100 atoms): 178 to 355 s each on 16 vCPUs (AMD EPYC).", "r²SCAN optical spectrum in VASP, 4 runs (100 atoms): 421 to 808 s each on 16 vCPUs (AMD EPYC)."]}